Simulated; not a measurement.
{"formula": "Pt2SeS", "space_group": "P-4m2", "property": "phonon spectrum", "method": {"name": "harmonic phonons by finite displacements in r²SCAN", "program": "The DFT code for the forces and phonopy 4.13 for the interpolation, with our own scripts for the force constants and sums", "known_error": "In our tests of r²SCAN on insulators without moments, the highest optical frequency at Γ, without any longitudinal shift, was typically 1.3% from the measured one (91 crystals) and the entropy at 298 K 1.2% (62), with nine in ten within about 6 and 4%, but one soft polar mode was 30% too low."}, "notes": ["The force constants are from frozen waves at 8 distinct wavevectors, on a superlattice that is at least 10 Å across.", "The LO–TO splitting is from Born charges and ε∞ found by perturbation theory with r²SCAN.", "The optical frequencies at Γ are without the shift of the longitudinal modes.", "The sums over the modes are given whether or not the crystal survives to each temperature, and leave out anharmonicity and thermal expansion.", "An instability between the calculated wavevectors could be missed, as could a weak one to a uniform strain.", "The Debye temperature is that of a Debye spectrum with the same mean frequency, and can lie far from the usual one, which rests on the sound waves.", "The dispersion's lines are in the reciprocal axes of the conventional cell, and run from Γ up to the wave that doubles the primitive cell. A point with * is interpolated, which is least sure for the lowest branches, and can make a real mode imaginary. At ζ = 0 the longitudinal modes have their shift for that direction.", "The values leave out spin–orbit coupling."], "values": {"has_imaginary_modes": false, "highest_frequency_cm-1": 428, "optical_frequencies_at_gamma_cm-1": [100, 100, 160, 228, 228, 284, 357, 357, 427], "highest_longitudinal_frequency_at_gamma_cm-1": 428, "frequencies_at_zone_boundary_cm-1": {"Z": [28, 28, 87, 87, 120, 125, 244, 244, 285, 335, 335, 424], "X": [33, 79, 93, 107, 113, 173, 241, 243, 270, 338, 362, 405], "M": [33, 115, 131, 131, 156, 180, 247, 247, 252, 361, 361, 387], "R": [43, 63, 102, 107, 137, 170, 228, 248, 277, 353, 361, 408], "A": [74, 80, 120, 120, 157, 174, 244, 244, 260, 361, 361, 379]}, "dispersion_cm-1": {"(ζ, 0, 0)": {"ζ = 0": [0, 0, 0, 100, 107, 160, 228, 228, 284, 357, 358, 427], "ζ = 1/8*": [14, 20, 46, 98, 111, 157, 230, 231, 282, 353, 358, 424], "ζ = 1/4*": [25, 49, 72, 95, 130, 149, 236, 237, 276, 346, 359, 416], "ζ = 3/8*": [31, 78, 81, 93, 131, 162, 240, 242, 272, 340, 361, 408], "ζ = 1/2": [33, 79, 93, 107, 113, 173, 241, 243, 270, 338, 362, 405]}, "(ζ, ζ, 0)": {"ζ = 0": [0, 0, 0, 100, 107, 160, 228, 228, 284, 357, 358, 427], "ζ = 1/8*": [30, 41, 56, 99, 113, 155, 233, 234, 279, 354, 355, 420], "ζ = 1/4": [58, 73, 94, 111, 132, 146, 243, 245, 268, 350, 353, 406], "ζ = 3/8*": [45, 110, 114, 133, 141, 167, 247, 248, 257, 356, 357, 392], "ζ = 1/2": [33, 115, 131, 131, 156, 180, 247, 247, 252, 361, 361, 387]}, "(0, 0, ζ)": {"ζ = 0": [0, 0, 0, 100, 100, 160, 228, 228, 285, 357, 357, 428], "ζ = 1/8*": [12, 12, 36, 98, 98, 158, 230, 230, 285, 354, 354, 427], "ζ = 1/4*": [22, 22, 69, 93, 93, 152, 235, 235, 285, 347, 347, 426], "ζ = 3/8*": [27, 27, 89, 89, 99, 140, 241, 241, 285, 339, 339, 425], "ζ = 1/2": [28, 28, 87, 87, 120, 125, 244, 244, 285, 335, 335, 424]}}, "density_of_states": {"bin_width_cm-1": 25, "percent_of_modes": [0, 4, 9, 10, 11, 9, 6, 0, 0, 17, 6, 3, 0, 6, 11, 3, 6, 0]}, "mean_frequency_cm-1": 207, "mean_frequency_by_element_cm-1": {"Pt": 124, "Se": 227, "S": 352}, "debye_temperature_of_the_mean_frequency_K": 396, "widest_gap_cm-1": 50, "branch_groups": [{"branches": 6, "range_cm-1": [0, 180], "kinetic_energy_percent": {"Pt": 88}}, {"branches": 3, "range_cm-1": [228, 285], "kinetic_energy_percent": {"Se": 80, "Pt": 17}}, {"branches": 2, "range_cm-1": [335, 362], "kinetic_energy_percent": {"S": 90}}, {"branches": 1, "range_cm-1": [379, 428], "kinetic_energy_percent": {"S": 95}}], "zero_point_energy_meV_per_atom": 38.4, "vibrational_free_energy_meV_per_atom": {"50 K": 38, "100 K": 34, "200 K": 16, "298 K": -11, "600 K": -138, "1000 K": -364}, "vibrational_entropy_J_per_K_mol_atoms": {"50 K": 3.9, "100 K": 10.9, "200 K": 22.7, "298 K": 31.3, "600 K": 47.8, "1000 K": 60.3}, "isochoric_heat_capacity_J_per_K_mol_atoms": {"50 K": 6.8, "100 K": 13.5, "200 K": 20.2, "298 K": 22.5, "600 K": 24.3, "1000 K": 24.7}, "isochoric_specific_heat_at_298_K_J_per_g_K": 0.18, "mean_on_site_force_constant_N_per_m": {"Pt": 231, "Se": 261, "S": 243}, "rms_displacement_along_one_axis_at_298_K_Å": {"Pt": 0.078, "Se": 0.074, "S": 0.075}, "rms_displacement_along_one_axis_at_0_K_Å": {"Pt": 0.03, "Se": 0.035, "S": 0.042}, "rms_displacement_by_axis_at_298_K_Å": {"Pt": {"c": 0.066, "perpendicular to c": 0.083}, "Se": {"c": 0.064, "perpendicular to c": 0.078}, "S": {"c": 0.066, "perpendicular to c": 0.08}}}, "structure": {"cell": {"a": 3.58, "c": 6.277}, "sites": [["Pt", "2g", 0, 0.5, 0.26], ["Se", "1a", 0, 0, 0], ["S", "1d", 0, 0, 0.5]], "relaxed_in": "r²SCAN", "starting_structure": "a calculated one, made by putting other elements into a structure from the Materials Project or the Crystallography Open Database and relaxing it with the learned potential PET-OMat"}, "ground_state": {"method": "r²SCAN", "program": "dft", "energy_above_hull_meV_per_atom": 23, "magnetic_order": "none"}, "notes_on_the_results": {"notes": ["The zone's boundary is listed only where a wave doubles the cell. The softest mode there has 68% of its kinetic energy on Pt and 23% on Se, and moves the atoms mostly perpendicular to c.", "The remaining notes are on the crystal's structure and ground state.", "At its size, the gap in r²SCAN is typically 20 to 40% too narrow, by our tests, and can be under half the real one."]}, "run_times": {"this_property": ["r²SCAN single point, 7 runs (4 atoms, 768 k-points): 19 to 35 s each on 4 vCPUs (AMD EPYC), summing to 3.6 min.", "r²SCAN single point, 22 runs: from 14 s (8 atoms, 384 k-points) to 40 s (16 atoms, 192 k-points) on 16 vCPUs (AMD EPYC), summing to 8.0 min.", "r²SCAN DFPT permittivity and Born charges with their ground state (4 atoms, 486 k-points, 1,152-point k-mesh for the density and further k-points of its own for the field's response): 63 s on 4 vCPUs (AMD EPYC 9R45).", "phonopy, phonon spectrum and thermal properties from given force constants (4 atoms): 2 s on 4 vCPUs (AMD EPYC).", "phonopy, phonon density of states from given force constants (4 atoms): 2 s on 4 vCPUs (AMD EPYC).", "phonopy, phonon dispersion from given force constants (4 atoms): 2 s on 4 vCPUs (AMD EPYC).", "Together these used 2.5 vCPU-hours."]}}